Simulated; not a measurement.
{"formula": "Sc3Ge2", "space_group": "P4/mbm", "property": "phonon-limited electrical resistivity", "method": {"name": "Harmonic phonons and their coupling to the electrons by linear response in r²SCAN, without spin–orbit coupling, and then the Boltzmann equation, whose result our own script scales to the converged plasma energy", "program": "dft", "known_error": "In our tests it gave 0.35 to 1.6 times the measured resistivities of 37 compounds, and typically 0.85 times."}, "notes": ["The mesh of phonons stands for a supercell 13 Å wide. The electrons' smearing of 0.4 eV, with which the phonons were calculated, can hide a weak charge-density wave. For the sums over the Fermi surface, the phonons and their coupling were interpolated onto a much denser mesh.", "The resistivity that is given without an axis is the inverse of the conductivity's mean over directions, the mean free path is a mean too, and the plasma energy a root mean square.", "Spin fluctuations are left out, and if they are strong here they would add to the resistivity.", "In our tests on 20 superconductors, λ in r²SCAN was typically 1.5 times the value inferred from experiment."], "caution": "Some of these results are doubtful; see the notes after them.", "values": {"resistivity_300K_microohm_cm": 65, "resistivity_by_axis_300K_microohm_cm": {"a": 50, "c": 150}, "resistivity_rise_300K_percent_per_K": 0.37, "resistivity_77K_microohm_cm": 8.7, "resistivity_of_8nm_wire_along_best_of_three_axes_300K_microohm_cm": 65, "current_weighted_mean_free_path_300K_nm": 2.9, "drude_lifetime_300K_fs": 8.0, "electronic_thermal_conductivity_by_wiedemann_franz_300K_W_per_m_K": 11, "plasma_energy_eV": 3.1, "plasma_energy_by_axis_eV": {"a": 3.5, "c": 1.8}, "root_mean_square_fermi_speed_1e6_m_per_s": 0.29, "states_of_both_spins_at_fermi_level_per_eV_per_atom": 0.87, "electron_phonon_coupling_lambda": 0.5, "transport_electron_phonon_coupling": 0.56, "phonon_energy_below_which_half_of_the_transport_coupling_lies_meV": 20, "phonon_energy_below_which_half_of_the_resistivity_at_77K_lies_meV": 18}, "structure": {"cell": {"a": 7.094, "c": 3.977}, "sites": [["Sc", "2a", 0, 0, 0], ["Sc", "4h", 0.1717, 0.6717, 0.5], ["Ge", "4g", 0.3705, 0.8705, 0]], "relaxed_in": "r²SCAN", "starting_structure": "a calculated one from the Alexandria database"}, "ground_state": {"method": "r²SCAN", "program": "dft", "energy_above_hull_meV_per_atom": 84, "magnetic_order": "none"}, "notes_on_the_results": {"notes": ["In μΩ cm, the resistivity is 1207 times the transport coupling, λ_tr, over the square of the plasma energy in eV, times 0.95 for how fully 300 K excites the phonons, and times 0.95 for the rest: the current favours the states that scatter least, and the bands change within kT of the Fermi level. The rise with temperature and the value at 77 K are by Ziman's formula, which at 77 K lay 10 to 80% above the full Boltzmann equation in our tests.", "The mean free path is so short that a real crystal's resistivity would begin to saturate, below the value given. The wire is a square one along a, the best of three directions at right angles, whose walls scatter every electron diffusely. Wires in other directions may differ: in our two tests on cubic metals, they gave up to 7% more in NiAl, and about twice as much in ReO₃.", "The mean free path isn't scaled to the converged plasma energy, and its convergence with the mesh for the Fermi surface wasn't checked. With an eighth of the points on the mesh for the Fermi surface, the resistivity comes out within 1%, and the wire's differs by 1%. The full mesh's density of states is within 3% of the converged one. The phonons' own mesh wasn't refined. At q = (0.5, 0, 0) and q = (0.5, 0, 0.5) in the reciprocal axes of the cell that is given, where a distortion would double the primitive cell, the phonons are merely interpolated, so an instability there could be missed."]}, "run_times": {"this_property": ["r²SCAN single point, 2 runs (10 atoms): 6 s (48 k-points) and 14 s (448 k-points) on 4 vCPUs (Intel Xeon).", "r²SCAN relaxation (10 atoms, 180 k-points, 2 steps): 22 s on 4 vCPUs (Intel Xeon).", "r²SCAN DFPT electron–phonon coupling with its ground state, Boltzmann resistivity and Eliashberg equations (10 atoms, 216 k-points, 8-point q-mesh, 4,096-point fine k- and q-mesh): 26 min on 60 vCPUs (Intel Xeon).", "Together these used 26 vCPU-hours."]}}